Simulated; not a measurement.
{"formula": "Fr2RbEuF6", "space_group": "Fm-3m", "property": "relaxed structure and formation energy", "method": {"name": "r²SCAN", "program": "dft", "known_error": "On oxides and halides in our tests, it missed measured formation enthalpies by 0.07 eV per atom and volumes by 1% on average."}, "notes": ["DFT took every step of the relaxation. No distortion of lower symmetry was looked for, except any that an order of spins or orbitals brings, so the crystal may be unstable against one.", "The values with spin–orbit coupling rest on a further run, with no atom moved and the spins started along c. All the others leave it out.", "The hull is built from a list of measured and predicted phases of these elements, in the same method. Most of those were relaxed by a learned potential and then loosely by DFT, which in a few left the potential's cell as it was.", "Our list of phases has no other structure of this formula, so none was compared.", "Nearly all the compounds of Fr from which the hull is built are copies of like elements' compounds, so a missing competing phase is likelier than usual.", "r²SCAN puts Eu's filled 4f levels too high, which narrows the gap of a compound of divalent Eu or closes it, and its volume can be 5% too small. It also binds trivalent Eu too weakly, by about 0.6 eV for each Eu atom beyond its usual error, in our test against measurement.", "Francium has no stable isotope, so this crystal is radioactive.", "Beside the open 4f shell of trivalent Ce, Eu or Yb, the gap in r²SCAN usually opens at the 4f levels, and was 4 to 8 times too narrow in our tests on five oxides.", "With spin–orbit coupling a gap in r²SCAN is usually too narrow, so it needn't be nearer the real one than the gap without.", "r²SCAN can choose the wrong magnetic order, or give one to a crystal that really has none."], "caution": "Some of these results are doubtful; see the notes after them.", "values": {"formation_energy_eV_per_atom": -3.33, "energy_above_hull_meV_per_atom": 0, "band_gap_eV": 0.98, "gap_is_direct": false, "least_direct_gap_eV": 1.01, "density_g_per_cm3": 5.62, "volume_Å3_per_atom": 23.56, "magnetic_order": "ferromagnetic", "kind_of_order_is_decided_in_this_method": false, "net_moment_μB_per_formula_unit": 6.0, "formation_energy_with_spin_orbit_eV_per_atom": -3.337, "band_gap_with_spin_orbit_eV": 0.87, "dimensions_of_bonding": 3, "is_polar": false, "nearest_neighbours_Å": {"Eu–F": 2.22, "Rb–F": 2.68, "Fr–F": 3.47}, "neighbours": {"Fr": "12 F at 3.47 Å [FrF₁₂ cuboctahedron]", "Rb": "6 F at 2.68 Å [RbF₆ octahedron]", "Eu": "6 F at 2.22 Å [EuF₆ octahedron]", "F": "1 Eu at 2.22 Å, 1 Rb at 2.68 Å and 4 Fr at 3.47 Å"}, "lowest_mixture_of_other_formulas": [{"formula": "Rb2EuF5", "space_group": "Pnma", "share_of_atoms": 0.4, "formation_energy_eV_per_atom": -3.5, "structure_is_from": "Alexandria"}, {"formula": "FrF", "space_group": "Fm-3m", "share_of_atoms": 0.367, "formation_energy_eV_per_atom": -2.761, "structure_is_by_analogy": true}, {"formula": "FrEu3F10", "space_group": "Fm-3m", "share_of_atoms": 0.233, "formation_energy_eV_per_atom": -3.846, "structure_is_by_analogy": true}], "energy_above_that_mixture_meV_per_atom": -20}, "structure": {"cell": {"a": 9.804}, "sites": [["Fr", "8c", 0.25, 0.25, 0.25], ["Rb", "4a", 0, 0, 0], ["Eu", "4b", 0.5, 0.5, 0.5], ["F", "24e", 0.2734, 0, 0]], "relaxed_in": "r²SCAN", "before_relaxation": {"source": "a guess, made by putting other elements into another crystal's structure, with its cell estimated from like compounds, by learned potentials and a fit to DFT's volumes", "space_group": "Fm-3m", "cell": {"a": 9.878}, "sites": [["Fr", "8c", 0.25, 0.25, 0.25], ["Rb", "4a", 0, 0, 0], ["Eu", "4b", 0.5, 0.5, 0.5], ["F", "24e", 0.2719, 0, 0]]}}, "notes_on_the_results": {"notes": ["The lowest orders that were compared lie within 1 meV per magnetic atom of each other, so in this method the crystal would order only below about 10 K, if at all, unless other pairs of spins couple more strongly.", "The formation energy is relative to bcc Fr (a calculated form, as the solid has never been made), bcc Rb, distorted bcc Eu (antiferromagnetic in r²SCAN) and F₂ molecules.", "The relaxed crystal is itself among the listed phases, one built by analogy with a form of Cs₂RbYF₆.", "Its Eu has a moment of about 6 μB, which marks it as trivalent, or nearly so. The real trivalent ion has no moment in its ground state, since its orbital moment, which is left out here, cancels its spin. r²SCAN also puts its one empty majority-spin 4f level at or just above the Fermi level, which closes any real gap or makes it far too narrow.", "The magnetic order is undecided, since the lowest states are too close to rank with confidence.", "A distortion to a lower symmetry strains the crystal by up to 0.5% and shifts atoms by up to 0.08 Å, which is averaged out in the structure that is given.", "The band gap is indirect, from Γ to L. Both edges of the gap belong to the majority spin. The least direct gap within one spin lies at L."]}, "run_times": {"relaxation_and_ground_state": ["r²SCAN single point, 14 runs (spin-polarised): from 13 s (10 atoms, 4×4×4 k-mesh) to 76 s (10 atoms, 7×7×7 k-mesh) on 4 vCPUs, summing to 7.8 min.", "r²SCAN single point, 6 runs (20 atoms, spin-polarised): from 13 s (64 k-points, light settings) to 1.8 min (90 k-points) on 16 vCPUs (Intel Xeon), summing to 4.2 min.", "r²SCAN relaxation, 4 runs (spin-polarised): from 40 s (10 atoms, 6×6×6 k-mesh, 5 steps) to 3.9 min (10 atoms, 108 k-points, 12 steps) on 16 vCPUs, summing to 9.0 min.", "r²SCAN single point with band energies, 2 runs (10 atoms, 196 k-points, spin-polarised): 24 s (bands at 54 k-points) and 28 s (bands at 65 k-points) on 16 vCPUs (Intel Xeon).", "r²SCAN single point with band energies (10 atoms, 4×4×4 k-mesh, bands at 9 k-points, spin-polarised): 22 s on 4 vCPUs (AMD EPYC).", "r²SCAN+SOC single point with band energies, 2 runs (10 atoms, 4×4×4 k-mesh): 2.6 min (bands at 9 k-points) and 5.0 min (with a search for the band edges over many further k-points) on 16 vCPUs (Intel Xeon).", "Together these used 6.3 vCPU-hours."]}}